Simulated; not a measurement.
{"molecule": "ZnCl2(SMe2)", "what": "The cross section and rate for the ionisation of dichloro(dimethyl sulfide)zinc by electrons, with its polarisability, in the gas", "formula": "C2H6Cl2SZn", "ligands": {"SMe2": "dimethyl sulfide"}, "about": "Each species is calculated as one molecule in vacuum, in its lowest form found. Molecules are chosen to fill series, and some have never been made.", "series": ["The ions of MCl2(SMe2), in the gas", "The ions of Zn(SMe2)X2, in the gas", "The ions of ZnCl2L (L neutral), in the gas"], "method": {"structure": "The lowest form found of the neutral, a singlet, from starts that the learned potential OrbMol-v2 proposed. It was relaxed in ωB97X-D3(BJ), in PySCF.", "cross_section": "The binary-encounter-Bethe (BEB) model of Kim and Rudd (Phys. Rev. A 50, 3954), a formula with no fitted constant, on the binding and kinetic energies of Hartree–Fock orbitals from PySCF 2.15.1. Those are in def2-TZVP. The level with the largest share (95%) of the orbital that ωB97X-D3(BJ)'s ion lacks is moved to ωB97M-V's vertical ionisation energy, as is any that lies above that, and the others keep Hartree–Fock's energies, which are often too deep. The rates depend strongly on those levels, so they're rougher than the peak. It's the total over all the ions that a collision gives, but leaves out excitation followed by autoionisation. Orbitals of like energies are listed together. Atoms beyond Ne have that basis uncontracted, and SBKJC core potentials, after Huo and Kim (Chem. Phys. Lett. 319, 576). Ionisation from those cores is left out.", "on_G₀W₀'s_levels": "The same sum, on ωB97X-D3(BJ)'s orbitals in that basis, with their binding energies from PySCF's G₀W₀ (density-fitted, by analytic continuation), and with no level moved. Each estimates a band of the photoelectron spectrum, without spin–orbit coupling, though beyond about 20 eV a real band often breaks up into satellites. Levels that DFT puts deeper than 40 eV only keep DFT's energies, and are marked so. A level's make-up is Löwdin's, in the free atoms' orbitals.", "dipole_and_polarisability": "ωB97M-V without its VV10 term, in PySCF, with all electrons in x2c-TZVPPall and diffuse functions. The polarisability is the electronic part alone, from the dipole in small static fields."}, "checks_against_measurements": ["On 13 measured peak cross sections of main-group molecules (etchants, CO2 and halides of Si, Ga, Ge and Sn), BEB on Hartree–Fock's levels is off by a mean of 1.54 Å² (20.6%), and it misses the limits that were set beforehand (20% in values, 50% in their differences, and 85% of those with the right sign). Its mean signed error is -9.8%, and its largest is 3.71 Å². Its differences between related molecules are 38% off, and 10 of the 11 that are clearly not zero have the right sign. On those 13, BEB on G₀W₀'s levels is off by 22.7%, and misses the limits too. On 7 more (alcohols, oxides of nitrogen and C2H2), which are too few to judge, the two are off by 12.5% and 20.6%, or 16.1% and 19.5% with a rough value for SiMe4.", "The rates, and the cross sections away from the peak, aren't checked.", "On 240 measured photoelectron bands up to 20 eV, of 50 small closed-shell molecules with no metal (matched in order), G₀W₀ is off by a mean of 0.24 eV (1.6%) and at most 1.0 eV, which passes the limit of 3% that was set beforehand. On 58 measured first bands of closed shells, many with heavy atoms, G₀W₀ is off by a mean of 0.15 eV (1.3%) and at most 0.5 eV, which passes the limit of 3% that was set beforehand. Radicals' aren't checked.", "On 16 measured polarisabilities (of hydrides, halides, three metallocenes and OsO4), ωB97M-V is off by a mean of 0.31 Å³ (3.6%), which passes the limit of 6% that was set beforehand, as do its trends. It had no case like this one, so this counts as unchecked."], "vertical_ionisation_energy_eV": {"ωB97M-V": 9.96, "PBE0-D3(BJ)": 9.58, "r²SCAN-D4": 9.3, "B2GP-PLYP-D3(BJ)": 9.89, "CCSD(T)": 10.08}, "Hartree–Fock_orbitals_[binding_eV,kinetic_eV,electrons]": [[10.8, 32.8, 2, "moved to the ionisation energy"], [11.5, 27.9, 4], [11.9, 22.2, 4], [12.5, 25.9, 2], [13.1, 28.1, 2], [14.2, 25.8, 2], [14.9, 29.3, 2], [16.6, 27.4, 2], [17.0, 26.8, 2], [17.7, 24.6, 4], [22.4, 282.8, 8], [22.5, 300.3, 2], [23.6, 64.0, 2], [27.1, 34.3, 2], [28.1, 17.7, 2], [28.4, 23.4, 2], [30.6, 21.8, 2], [107.0, 151.0, 6], [159.2, 79.1, 2], [307.2, 435.9, 4]], "BEB_cross_section_Å²": {"10 eV": 0.00541, "12 eV": 0.4, "15 eV": 2.45, "20 eV": 6.34, "30 eV": 11.9, "50 eV": 16.6, "70 eV": 17.6, "100 eV": 17.1, "200 eV": 13.6, "500 eV": 8.18, "1000 eV": 5.04}, "its_peak": {"eV": 74, "Å²": 17.6}, "BEB_rate_coefficient_for_Maxwellian_electrons_m³_per_s": {"kT = 2 eV": {"value": 3.5e-16, "with_the_methods'_highest_and_lowest_ionisation_energies": [3.4e-16, 4.1e-16]}, "kT = 3 eV": {"value": 3.2e-15, "with_the_methods'_highest_and_lowest_ionisation_energies": [3.1e-15, 3.5e-15]}, "kT = 5 eV": {"value": 2.2e-14, "with_the_methods'_highest_and_lowest_ionisation_energies": [2.2e-14, 2.3e-14]}, "kT = 10 eV": {"value": 1.2e-13, "with_the_methods'_highest_and_lowest_ionisation_energies": [1.2e-13, 1.2e-13]}}, "on_G₀W₀'s_levels": {"G₀W₀_levels_[binding_eV,kinetic_eV,electrons,make-up]": [[10.2, 41.5, 2, "45% S 3p, 44% Cl 3p"], [10.8, 33.4, 4, "98% Cl 3p"], [11.3, 22.8, 4, "82% Cl 3p"], [11.8, 28.2, 2, "95% Cl 3p"], [12.5, 33.7, 2, "34% S 3p, 31% Cl 3p"], [13.5, 31.7, 2, "29% Cl 3p, 23% S 3p"], [14.1, 30.2, 2, "56% C 2p, 22% H 1s"], [15.6, 28.9, 2, "60% C 2p, 36% H 1s"], [15.9, 32.0, 2, "53% C 2p, 24% H 1s"], [16.4, 29.6, 2, "56% C 2p, 28% H 1s"], [16.6, 46.4, 2, "49% C 2p, 24% H 1s"], [17.5, 283.4, 10, "94% Zn 3d"], [21.0, 29.3, 2, "29% S 3s, 24% H 1s"], [23.7, 16.6, 2, "96% Cl 3s"], [23.9, 18.8, 2, "87% Cl 3s"], [24.1, 34.9, 2, "51% C 2s, 33% H 1s"], [26.5, 21.3, 2, "39% S 3s, 31% C 2s"], [91.1, 150.4, 6, "100% Zn 3p", "DFT's"], [138.4, 78.7, 2, "100% Zn 3s", "DFT's"], [281.2, 435.5, 4, "99% C 1s", "DFT's"]], "BEB_cross_section_Å²": {"12 eV": 0.635, "15 eV": 2.93, "20 eV": 7.16, "30 eV": 13.3, "50 eV": 18.3, "70 eV": 19.3, "100 eV": 18.8, "200 eV": 15.1, "500 eV": 9.07, "1000 eV": 5.61}, "its_peak": {"eV": 74, "Å²": 19.3}, "BEB_rate_coefficient_for_Maxwellian_electrons_m³_per_s": {"kT = 2 eV": 4.3e-16, "kT = 3 eV": 3.8e-15, "kT = 5 eV": 2.5e-14, "kT = 10 eV": 1.3e-13}, "agreement": "Its first level, at 10.21 eV, is 3% above ωB97M-V's vertical ionisation energy. Its peak is 10% above that on Hartree–Fock's levels, and its rate at kT = 3 eV is 18% above theirs."}, "in_ωB97M-V": {"dipole_moment_D": 6.14, "mean_polarisability_Å³": 14.8}, "atoms_in_ωB97X-D3(BJ)_Å": "Zn 0.000 0.000 0.000; Cl -1.071 -1.570 0.996; Cl -0.118 1.673 -1.337; C 3.089 0.060 -1.132; S 2.345 -0.380 0.445; C 2.424 -2.177 0.409; H 4.155 -0.165 -1.108; H 2.933 1.130 -1.265; H 2.602 -0.471 -1.949; H 3.461 -2.499 0.506; H 1.987 -2.562 -0.512; H 1.838 -2.534 1.254", "run_times": ["ωB97X-D3(BJ) relaxations of a neutral species, with its vibrations, and its single points in four functionals and with spin–orbit coupling, and its ions at that structure, its Hartree–Fock orbitals and its dipole in small fields, in PySCF (12 atoms): 736 s on 8 vCPUs (AMD EPYC).", "ωB97X-D3(BJ) single points of a neutral and its cation, with the neutral's Hartree–Fock orbitals and G0W0 levels, in PySCF (12 atoms): 175 s on 4 vCPUs (AMD EPYC)."]}